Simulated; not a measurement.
{"formula": "BaTe4O9", "space_group": "C2/c", "property": "the electronic and static permittivities, Born charges and optical vibrations at Γ", "method": {"name": "the dielectric response, starting from the crystal as relaxed in r²SCAN", "program": "our DFT code", "run_in": "r²SCAN", "as_run": ["Our DFT code calculated the response to a field and the vibrations at Γ by perturbation theory in r²SCAN, for the relaxed crystal."], "by_quantity": ["birefringence: r²SCAN, of the electrons alone, at long wavelengths; in size", "refractive index: r²SCAN, of the electrons alone, at long wavelengths"], "in_general": "Perturbation theory gives the electronic permittivity and, except in most magnets, the Born charges. Where it can't take the ground state's functional, another stands in. Harmonic vibrations give the ions' part. Against measurements, r²SCAN's electronic permittivity was typically 5% off (HSE06's 2%), at worst 31% high or 66% low, and the top frequency 3%. Across 120 crystals, r²SCAN's static permittivity was typically 4% off below 20, and 21% above. Our DFT code gives the electrons' response and force constants. A repeat uses VASP. Our own scripts take slopes where runs give only forces or Berry phases, impose symmetry and sum rules, find the modes, and apply Gonze and Lee's formulas."}, "notes": ["Our DFT code calculated the response to a field and the vibrations at Γ by perturbation theory in r²SCAN, for the relaxed crystal."], "values": {"electronic_permittivity": 4.07, "static_permittivity": 18.0, "refractive_index": 2.018, "birefringence": 0.188, "lowest_optical_vibration_at_Γ_in_cm⁻¹": 21, "highest_vibration_at_Γ_without_the_longitudinal_shift_in_cm⁻¹": 792, "highest_vibration_at_Γ_with_the_longitudinal_shift_in_cm⁻¹": 793}, "structure": {"cell": {"a": 19.693, "b": 4.55, "c": 23.294, "beta": 113.13}, "sites": [["Ba", "8f", 0.2089, 0.2174, 0.1596], ["Te", "8f", 0.0398, 0.323, 0.6528], ["Te", "8f", 0.0831, 0.348, 0.5086], ["Te", "8f", 0.1129, 0.1727, 0.2813], ["Te", "8f", 0.197, 0.0159, 0.4498], ["O", "8f", 0.0064, 0.4975, 0.0566], ["O", "8f", 0.0602, 0.2833, 0.1822], ["O", "8f", 0.0906, 0.2145, 0.746], ["O", "8f", 0.1128, 0.2611, 0.4349], ["O", "8f", 0.1261, 0.2633, 0.6412], ["O", "8f", 0.1361, 0.311, 0.0321], ["O", "8f", 0.1672, 0.0651, 0.8607], ["O", "8f", 0.203, 0.2355, 0.2763], ["O", "8f", 0.2383, 0.1782, 0.551]], "relaxed_in": "r²SCAN", "starting_structure": "a measured one from the Crystallography Open Database"}, "notes_on_the_results": {"notes": ["Electronic permittivity ε∞, with the ions held: 3.80 along b, and from 3.85 to 4.57 in the plane of a and c, with a mean of 4.07. Well below the gap and above the vibrations, the mean gives a refractive index of 2.018, and the birefringence is 0.188.", "Born charges in e, as means over directions, with their range over an element's sites: Ba +2.80, Te +4.10 to +4.18, O −2.59 to −1.74.", "Static permittivity, with the ions free and the cell held: 9.56 along b, and from 12.5 to 31.9 in the plane of a and c, with a mean of 18.0. Of the 13.9 that the ions add to the mean, 2.33 comes from the vibration at 248 cm⁻¹ (kinetic energy 80% O and 19% Te) and 1.49 from that at 111 cm⁻¹ (64% Te and 34% O). The lowest vibration that adds 0.1 or more is at 37 cm⁻¹ (77% Te and 20% O), and adds 0.19. The polar vibrations' mean frequency, weighted by what each adds and taken over inverse squares, is 106 cm⁻¹.", "Optical vibrations at Γ, without the longitudinal shift, run from 21 to 792 cm⁻¹, and number 165. The lowest one's kinetic energy is 73% Te and 19% O, and the highest one's 90% O and 10% Te. With the field that a long polar wave brings, the highest frequency in any direction is 793 cm⁻¹."]}, "run_times": {"this_calculation": ["Our DFT code, r²SCAN DFPT Γ-point phonons, permittivity and Born charges with their ground state (56 atoms, 12 k-points, further k-points of its own for the field's response): 5.2 min on 16 vCPUs (AMD EPYC)."]}}